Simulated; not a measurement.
{"formula": "Y3Cu3Sb4", "space_group": "I-43d", "property": "point defect", "of": {"defect": "interstitial H"}, "method": {"name": "r²SCAN supercell at one k-point, searched from several starting structures in PBEsol, corrected for its size, and set against HSE06's band edges", "program": "VASP 6.6.1, with our DFT code for the band edges and the permittivity, and pydefect 0.10.1 for the correction", "known_error": "Hydrogen's levels were 0.07 eV from measured ones on average in eight semiconductors; formation energies were 0.5 eV off for Schottky and Frenkel pairs, nearly all in halides, and a like calculation of neutral oxygen vacancies was 0.8 eV off."}, "notes": ["Charges from +1 to −1 were calculated, in a supercell of 60 atoms whose images lie 9.6 Å apart. There, at one mean-value k-point, away from Γ, VASP relaxed eleven defect structures with PBEsol, and then, with r²SCAN, the best at each charge that the defect held. A relaxation stops, often at its first step in the second functional, once it is predicted to gain under 4 meV more in the first or 8 meV in the second, and that gain is counted. One that runs out of steps may have up to 50 meV left. The size correction (after Kumagai and Oba) uses a static permittivity of 28, from our DFT code's perturbation theory with r²SCAN. That functional gives this crystal a direct gap of only 0.48 eV, so the permittivity is a rough one, from a coarse k-mesh that avoids the points of high symmetry.", "H₂ is taken as no richer than at 1000 K and 1 bar, and all else is at 0 K.", "Only its likeliest places were calculated, so a lower one may have been missed. Only the nearest neighbours are listed, so longer bonds may be left out."], "caution": "The crystal's structure or ground state is in some doubt; see the notes after the results.", "values": {"host_band_gap_eV": 0.63, "stable_charges": [1, 0], "transition_levels": [{"charges": "+1/0", "above_valence_band_eV": 0.62, "below_conduction_band_eV": 0.01, "kind": "shallow donor"}], "formation_energy_with_fermi_level_at_valence_band_top_eV": {"+1": 1.14, "0": 1.76, "-1": 2.48}, "formation_energy_with_fermi_level_in_mid_gap_eV": 1.45, "growth_for_these_energies": {"favours_the_defect": "most", "chemical_potentials_from_elements_at_0_K_eV": {"H": -0.71}, "in_equilibrium_with": ["H₂ gas at 1000 K and 1 bar"]}}, "structure": {"cell": {"a": 9.569}, "sites": [["Y", "12a", 0.375, 0, 0.25], ["Cu", "12b", 0.875, 0, 0.25], ["Sb", "16c", 0.0782, 0.0782, 0.0782]], "relaxed_in": "r²SCAN", "starting_structure": "a calculated one from the Materials Project"}, "ground_state": {"method": "r²SCAN", "program": "our DFT code", "energy_above_hull_meV_per_atom": 8, "magnetic_order": "none"}, "notes_on_the_results": {"notes": ["Aligned by the mean electrostatic potential, HSE06's valence-band top lies 0.18 eV below r²SCAN's, and its conduction-band bottom 0.02 eV above r²SCAN's, whose gap is 0.44 eV with the supercell's settings. These values leave out spin–orbit coupling, which narrows the ground state's gap by 0.09 eV. Unless it is said below, a deep level stays put while those edges move, so its depth changes by that edge's shift.", "The level (+1/0) is shallow: no deeper state of its electron was found by a search that began in PBEsol, and a hydrogen-like model with a calculated band mass of 0.29 free-electron masses binds it by under 0.01 eV. No negative state was found to be stable in the gap (though the crossing (+1/−1) lies only 0.04 eV inside the conduction band).", "At a charge of +1, it has 1 Sb at 1.83 Å.", "At a charge of −1 it or the atoms near it can rearrange, but the best such structure that was found misses being stable by 0.09 eV where it comes nearest: it has 1 Cu at 1.64 Å and 2 Y at 2.14 Å.", "The remaining notes are on the crystal's structure and ground state.", "In r²SCAN, a gap as narrow as this crystal's is often half the real one, or less."]}, "run_times": {"this_property": ["Our DFT code, r²SCAN single point (20 atoms, 3×3×3 k-mesh): 8 s on 4 vCPUs (Intel Xeon 6975P-C).", "Our DFT code, HSE06 single point with band energies (20 atoms, 32 k-points, bands at 1 k-point): 2.5 min on 16 vCPUs (AMD EPYC).", "Our DFT code, r²SCAN single point with band energies (20 atoms, 4×4×4 k-mesh, bands at 4 k-points): 22 s on 4 vCPUs (AMD EPYC).", "Our DFT code, r²SCAN DFPT permittivity and Born charges with their ground state (20 atoms, 3×3×3 k-mesh): 4.9 min on 16 vCPUs (AMD EPYC).", "Our DFT code, r²SCAN DFPT Γ-point phonons with their ground state (20 atoms, 3×3×3 k-mesh): 21 min on 16 vCPUs (AMD EPYC).", "pydefect, finite-size charge corrections, 11 runs: 2 to 3 s each on 4 vCPUs, summing to 25 s.", "Its runs, timed or not, include those on the perfect crystal, and any on an element, but not those behind its hull of competing phases."]}}